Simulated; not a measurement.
{"molecule": "SnMe2", "what": "The cross section and rate for the ionisation of dimethyltin by electrons, with its polarisability, in the gas", "formula": "C2H6Sn", "ligands": {"Me": "methyl"}, "about": "Each species is calculated as one molecule in vacuum, in its lowest form found. Molecules are chosen to fill series, and some have never been made.", "series": ["The ions of MMe2, in the gas", "The ions of SnMeX, in the gas", "The ions of SnX2, in the gas", "The ions of SnHₙMe2, in the gas", "The ions of SnH₂₋ₙMeₙ, in the gas", "The ions of SnMeₙ, in the gas", "The ions of SnMe₂₋ₙEtₙ, in the gas", "The ions of SnMe₂₋ₙ(vinyl)ₙ, in the gas", "The ions of SnMe₂₋ₙ(SiH3)ₙ, in the gas", "The ions of SnMe2Fₙ, in the gas", "The ions of SnMe₂₋ₙFₙ, in the gas", "The ions of SnMe₂₋ₙClₙ, in the gas", "The ions of SnMe2Brₙ, in the gas", "The ions of SnMe₂₋ₙBrₙ, in the gas", "The ions of SnMe2Iₙ, in the gas", "The ions of SnMe₂₋ₙIₙ, in the gas", "The ions of SnMe2(NH2)ₙ, in the gas", "The ions of SnMe₂₋ₙ(NH2)ₙ, in the gas", "The ions of SnMe₂₋ₙ(NMe2)ₙ, in the gas", "The ions of SnMe2(OH)ₙ, in the gas", "The ions of SnMe₂₋ₙ(OH)ₙ, in the gas", "The ions of SnMe2(OMe)ₙ, in the gas", "The ions of SnMe₂₋ₙ(OMe)ₙ, in the gas"], "method": {"structure": "The lowest form found of the neutral, a singlet, from starts that the learned potential OrbMol-v2 proposed. It was relaxed in ωB97X-D3(BJ), in PySCF.", "cross_section": "The binary-encounter-Bethe (BEB) model of Kim and Rudd (Phys. Rev. A 50, 3954), a formula with no fitted constant, on the binding and kinetic energies of Hartree–Fock orbitals from PySCF 2.15.1. Those are in def2-TZVP. The level with the largest share (94%) of the orbital that ωB97X-D3(BJ)'s ion lacks is moved to ωB97M-V's vertical ionisation energy, as is any that lies above that, and the others keep Hartree–Fock's energies, which are often too deep. The rates depend strongly on those levels, so they're rougher than the peak. It's the total over all the ions that a collision gives, but leaves out excitation followed by autoionisation. Orbitals of like energies are listed together. Atoms beyond Ne have that basis uncontracted, and SBKJC core potentials, after Huo and Kim (Chem. Phys. Lett. 319, 576). Ionisation from those cores is left out.", "on_G₀W₀'s_levels": "The same sum, on ωB97X-D3(BJ)'s orbitals in that basis, with their binding energies from PySCF's G₀W₀ (density-fitted, by analytic continuation), and with no level moved. Each estimates a band of the photoelectron spectrum, without spin–orbit coupling, though beyond about 20 eV a real band often breaks up into satellites. Levels that DFT puts deeper than 40 eV only keep DFT's energies, and are marked so. A level's make-up is Löwdin's, in the free atoms' orbitals.", "dipole_and_polarisability": "ωB97M-V without its VV10 term, in PySCF, with all electrons in x2c-TZVPPall and diffuse functions. The polarisability is the electronic part alone, from the dipole in small static fields."}, "checks_against_measurements": ["On 13 measured peak cross sections of main-group molecules (etchants, CO2 and halides of Si, Ga, Ge and Sn), BEB on Hartree–Fock's levels is off by a mean of 1.54 Å² (20.6%), and it misses the limits that were set beforehand (20% in values, 50% in their differences, and 85% of those with the right sign). Its mean signed error is -9.8%, and its largest is 3.71 Å². Its differences between related molecules are 38% off, and 10 of the 11 that are clearly not zero have the right sign. On those 13, BEB on G₀W₀'s levels is off by 22.7%, and misses the limits too. On 7 more (alcohols, oxides of nitrogen and C2H2), which are too few to judge, the two are off by 12.5% and 20.6%, or 16.1% and 19.5% with a rough value for SiMe4.", "The rates, and the cross sections away from the peak, aren't checked.", "On 240 measured photoelectron bands up to 20 eV, of 50 small closed-shell molecules with no metal (matched in order), G₀W₀ is off by a mean of 0.24 eV (1.6%) and at most 1.0 eV, which passes the limit of 3% that was set beforehand. On 58 measured first bands of closed shells, many with heavy atoms, G₀W₀ is off by a mean of 0.15 eV (1.3%) and at most 0.5 eV, which passes the limit of 3% that was set beforehand. Radicals' aren't checked.", "On 16 measured polarisabilities (of hydrides, halides, three metallocenes and OsO4), ωB97M-V is off by a mean of 0.31 Å³ (3.6%), which passes the limit of 6% that was set beforehand, as do its trends. It had no case like this one, so this counts as unchecked."], "vertical_ionisation_energy_eV": {"ωB97M-V": 7.98, "PBE0-D3(BJ)": 7.9, "r²SCAN-D4": 7.86, "B2GP-PLYP-D3(BJ)": 7.99, "CCSD(T)": 8.09}, "Hartree–Fock_orbitals_[binding_eV,kinetic_eV,electrons]": [[7.9, 15.7, 2, "moved to the ionisation energy"], [10.3, 24.9, 2], [14.4, 25.9, 4], [14.9, 23.1, 4], [15.4, 16.8, 2], [24.6, 33.0, 2], [25.2, 30.4, 2], [304.7, 435.9, 4]], "BEB_cross_section_Å²": {"8 eV": 0.00533, "10 eV": 0.69, "12 eV": 1.56, "15 eV": 2.75, "20 eV": 5.4, "30 eV": 8.58, "50 eV": 10.6, "70 eV": 10.7, "100 eV": 10.0, "200 eV": 7.48, "500 eV": 4.19, "1000 eV": 2.49}, "its_peak": {"eV": 60, "Å²": 10.8}, "BEB_rate_coefficient_for_Maxwellian_electrons_m³_per_s": {"kT = 2 eV": {"value": 8e-16, "with_the_methods'_highest_and_lowest_ionisation_energies": [7.5e-16, 8.5e-16]}, "kT = 3 eV": {"value": 4.5e-15, "with_the_methods'_highest_and_lowest_ionisation_energies": [4.3e-15, 4.7e-15]}, "kT = 5 eV": {"value": 2.2e-14, "with_the_methods'_highest_and_lowest_ionisation_energies": [2.1e-14, 2.3e-14]}, "kT = 10 eV": {"value": 9.2e-14, "with_the_methods'_highest_and_lowest_ionisation_energies": [9.1e-14, 9.4e-14]}}, "on_G₀W₀'s_levels": {"G₀W₀_levels_[binding_eV,kinetic_eV,electrons,make-up]": [[8.1, 17.4, 2, "43% Sn 5p, 25% C 2p"], [9.8, 25.5, 2, "71% C 2p"], [13.6, 26.4, 4, "59% C 2p, 38% H 1s"], [14.0, 24.2, 4, "58% C 2p, 36% H 1s"], [14.4, 15.0, 2, "48% Sn 5s, 44% C 2p"], [21.6, 33.9, 2, "52% C 2s, 41% H 1s"], [22.1, 30.6, 2, "50% C 2s, 38% H 1s"], [278.7, 435.5, 4, "99% C 1s", "DFT's"]], "BEB_cross_section_Å²": {"10 eV": 0.628, "12 eV": 1.53, "15 eV": 2.99, "20 eV": 5.86, "30 eV": 9.33, "50 eV": 11.5, "70 eV": 11.5, "100 eV": 10.7, "200 eV": 7.98, "500 eV": 4.46, "1000 eV": 2.65}, "its_peak": {"eV": 60, "Å²": 11.6}, "BEB_rate_coefficient_for_Maxwellian_electrons_m³_per_s": {"kT = 2 eV": 7.8e-16, "kT = 3 eV": 4.6e-15, "kT = 5 eV": 2.3e-14, "kT = 10 eV": 1e-13}, "agreement": "Its first level, at 8.09 eV, is 1% above ωB97M-V's vertical ionisation energy. Its peak is 8% above that on Hartree–Fock's levels, and its rate at kT = 3 eV is 2% above theirs."}, "in_ωB97M-V": {"dipole_moment_D": 0.21, "mean_polarisability_Å³": 11.2}, "atoms_in_ωB97X-D3(BJ)_Å": "Sn 0.000 0.000 0.000; C 2.115 0.518 0.016; H 2.331 1.460 -0.490; H 2.684 -0.281 -0.472; H 2.471 0.579 1.050; C 0.328 -1.812 1.162; H 1.062 -2.446 0.655; H -0.584 -2.388 1.326; H 0.755 -1.543 2.134", "run_times": ["ωB97X-D3(BJ) relaxations of a neutral species, with its vibrations, and its single points in four functionals and with spin–orbit coupling, and its ions at that structure, its Hartree–Fock orbitals and its dipole in small fields, in PySCF (9 atoms): 331 s on 4 vCPUs (AMD EPYC).", "ωB97X-D3(BJ) single points of a neutral and its cation, with the neutral's Hartree–Fock orbitals and G0W0 levels, in PySCF (9 atoms): 17 s on 4 vCPUs (Intel Xeon)."]}